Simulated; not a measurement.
{"formula": "SrLa2Sb2", "space_group": "P4/mbm", "property": "magnetic ground state among collinear orders", "method": {"name": "r²SCAN+rVV10", "program": "dft", "known_error": "On metals with no moment on V to Ni or in an f shell in our tests, it told rightly whether a magnet has a net moment or is an antiferromagnet in 4 of 7, gave moments to 7 of 18 that have no magnetic order, and made weak magnets' moments several times too large. Its competing phases and elements may have used any of our builds. Put on one zero, their energies agreed within 0.13 meV per atom in nine of ten, but about one magnetic run in fifty ended in another state."}, "notes": ["The moments are spins alone, and a site's is that within a sphere whose radius is about 0.4 of its atom's shortest bond.", "The values leave out spin–orbit coupling."], "caution": "Some of these results are doubtful; see the notes after them.", "values": {"magnetic_order": "antiferromagnetic", "kind_of_order_is_decided_in_this_method": true, "net_moment_μB_per_formula_unit": 0.0, "site_moments_μB": {"La": [0.09, -0.09]}, "list_of_orders": [{"order": "the ground state's order", "energy_meV_per_magnetic_atom": -9.8}, {"order": "no moments", "energy_meV_per_magnetic_atom": 0}]}, "structure": {"cell": {"a": 8.756, "c": 4.391}, "sites": [["Sr", "2a", 0, 0, 0], ["La", "4h", 0.1515, 0.6515, 0.5], ["Sb", "4g", 0.3496, 0.8496, 0]], "relaxed_in": "r²SCAN+rVV10", "starting_structure": "a calculated one from the Alexandria database"}, "ground_state": {"method": "r²SCAN+rVV10", "program": "dft", "energy_above_hull_meV_per_atom": 42}, "notes_on_the_results": {"notes": ["By their coarse meshes of k-points, the list's energies can be several meV off.", "Spins are opposed in all of the La–La pairs at 3.75 Å and in none at 4.39 Å. The spins form alternating (100) layers, 1.7 to 2.7 Å apart. Only some starts reach its moments, and DFT often gives such a metal moments that the real one lacks, so this one's may not be real.", "This is the lowest state found from eight collinear starts. The list's distances and energies, per La, are from rougher runs with fewer k-points, on the structure relaxed from parallel spins. With the two compared states relaxed and with the full k-points, this state lies 11.7 meV per La below the state without moments.", "In its magnetic order, a distortion strains the crystal by up to 0.4%, which is averaged out in the structure that is given."]}}